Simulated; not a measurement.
{"material": "amorphous SiO₂/largely crystalline HfO₂ with an oxide layer of 75% Ba and 25% W", "family": "dipole layers between amorphous silica and largely crystalline hafnia", "design": {"dopant": "W", "codopant": "Ba", "share": 75}, "added_cations_1e14_per_cm2": {"Ba": 5.44, "W": 1.81}, "method": "Learned potentials made this structure. NEP89 quenched the two films, and PET-MAD relaxed them, and then, with every mass set to 25 u, melted the middle of the stack at 5000 K, held it at 3200 K for 4.5 ps, cooled it to 1400 K in 9 ps and then to 100 K, and relaxed it. r²SCAN at 500 eV (PAW, Γ point, dipole correction) then relaxed it for up to 12 steps, towards 0.12 eV/Å. Atoms tagged 0 stayed where the potentials put them, and those tagged 2 moved as one body. The undoped stacks' and crystalline oxides' values were calculated beforehand in the DFT code, with the same PAW files. A threshold shift is the vacuum step of a blank, which is the same stack with a layer of HfO₂, less this stack's.", "check_against_measurements": "This method missed its check: for six elements, differences between mean shifts were 0.32 V off, where 0.25 was allowed and predicting no change gives 0.44. That supports a large change's direction, and not its size. The other quantities are unchecked. No measured shift was compared for Ba. No measured shift was compared for W.", "limits": "There is no silicon channel, gate metal or fixed charge, and the layer was put at the interface by hand. The potentials have no explicit long-range electrostatics. PET-MAD's energies favour large dipoles more than r²SCAN's do, so it probably exaggerates differences between layers. The slab's free faces can set its gap. The melt's height is fixed by an assumed volume for each oxide, which the added thickness mostly repeats.", "note": "This is one small glass. Its step scatters from glass to glass by 0.6 to 1.2 V, depending on the layer, so only the mean of many is a prediction. A state's shares are as the DFT code divides it among the atoms, and another division would give other shares.", "zero_of_the_shifts": "The blank only adds HfO₂ to HfO₂, which should shift nothing, yet its vacuum step lies 0.26 ± 0.05 V from that of the stack with no layer, for an unknown cause. So the zero of these shifts is unsure by about that much, and those from the blank were mostly more negative than the measured ones.", "threshold_shift_of_all_cells_V": {"mean": -1.109, "standard_error": 0.077, "cells": 126, "mean_from_the_stack_with_no_layer": -0.844}, "r2SCAN": {"vacuum_step_hafnia_less_silica_eV": 0.872, "slab_gap_eV": 2.907, "highest_filled_state_shares": {"Si": 0.03, "O": 0.91, "Hf": 0.0, "Ba": 0.05, "W": 0.0}, "lowest_empty_state_shares": {"Si": 0.0, "O": 0.39, "Hf": 0.06, "Ba": 0.01, "W": 0.54}, "threshold_shift_V": -3.014, "largest_force_left_eV_per_angstrom": 0.085, "dopants": {"Ba": {"effective_coordination_number": 5.74, "oxygen_bond_angstrom": 2.707, "share_of_its_oxygens_on_Si": 0.69, "share_of_its_oxygens_on_Hf": 0.38}, "W": {"effective_coordination_number": 3.93, "oxygen_bond_angstrom": 1.784, "share_of_its_oxygens_on_Si": 0.12, "share_of_its_oxygens_on_Hf": 0.5}}, "Si_O_Si_bridges": 40, "oxygens_on_one_Si": 16, "O_O_bonds": 0}, "structure_from_the_learned_potentials": {"cell_angstrom": [10.5, 10.5, 30.0], "elements": "Si Si O O O Si O Si Si O O Si O O Si O O O O O O Si O O Si Si Si Si O O O Si O O O O Si O Si O O O O O Si O O O Si O O Si O Si O O Si O O O Si O Si O O O O O Si O Si O Hf O Hf O O O O O O O O O Hf Hf Hf Hf O O O O O O O Hf Hf Hf O O O O O Hf Hf O O O O Hf O Hf O O O Hf O Hf Hf O Hf O O Hf O O O O Hf Hf Hf O Hf O O O O O Hf O Hf O O O Ba W O Ba O W O Ba O O Ba O O Ba O O O Ba O O", "tags": "11010011101110000100101101000010011000100000001101111100010111110011101111111111112121212122211211222122222122221212212212121221212111212111122211111111111111111111", "positions_angstrom": [[0.18, 6.065, 16.338], [5.723, 7.531, 9.536], [6.332, 1.3, 5.202], [2.08, 5.491, 9.952], [5.314, 8.679, 8.41], [4.929, 1.329, 6.056], [4.29, 3.748, 11.82], [8.182, 4.28, 10.634], [1.792, 8.863, 12.931], [9.841, 3.925, 6.929], [6.6, 4.543, 11.102], [8.769, 1.255, 11.524], [1.076, 7.448, 12.603], [1.359, 10.039, 5.449], [8.41, 9.022, 7.396], [3.289, 8.158, 5.629], [5.456, 6.79, 6.425], [8.276, 2.775, 11.286], [3.045, 9.826, 7.642], [9.927, 9.384, 6.967], [4.506, 6.592, 10.016], [8.284, 3.799, 7.391], [3.464, 1.336, 12.074], [10.221, 1.208, 10.801], [10.483, 0.13, 6.094], [10.151, 0.505, 13.98], [7.74, 1.018, 5.976], [6.879, 6.454, 7.12], [4.402, 2.863, 6.136], [0.426, 1.409, 6.964], [4.361, 0.04, 9.962], [3.821, 6.833, 6.408], [3.861, 0.31, 5.366], [5.588, 5.7, 13.342], [5.075, 0.064, 16.269], [8.003, 7.577, 6.791], [0.567, 2.962, 7.355], [3.082, 6.84, 7.886], [0.958, 2.122, 10.286], [7.867, 2.301, 6.963], [8.279, 9.181, 8.988], [9.19, 0.723, 5.223], [6.716, 6.516, 8.739], [3.444, 5.372, 5.782], [4.472, 10.071, 8.415], [1.948, 3.514, 6.781], [4.185, 1.627, 18.712], [2.362, 9.404, 11.393], [2.856, 9.693, 6.011], [1.743, 6.553, 16.682], [2.099, 1.055, 9.838], [3.35, 5.808, 9.137], [6.448, 8.359, 10.708], [2.952, 2.903, 12.391], [8.104, 3.951, 8.983], [0.556, 2.949, 8.973], [3.469, 4.04, 6.731], [0.64, 9.968, 13.274], [7.447, 10.14, 6.758], [8.966, 8.604, 11.489], [5.684, 4.409, 12.492], [1.639, 3.047, 11.421], [3.1, 6.231, 17.542], [5.833, 2.608, 21.042], [3.98, 4.497, 8.236], [5.157, 0.792, 7.589], [9.806, 0.052, 15.473], [9.188, 5.388, 11.054], [3.019, 0.273, 10.926], [7.414, 4.981, 6.695], [7.856, 9.206, 10.575], [8.812, 0.71, 13.031], [7.321, 6.535, 20.581], [7.652, 1.639, 15.777], [7.554, 1.532, 20.646], [7.218, 4.367, 15.982], [4.424, 6.328, 16.654], [5.45, 5.984, 19.874], [0.539, 4.972, 15.118], [9.132, 0.039, 20.729], [8.141, 9.912, 17.886], [9.362, 2.643, 21.144], [2.365, 9.579, 24.789], [2.582, 5.734, 20.797], [2.363, 2.895, 23.264], [1.061, 3.066, 15.326], [5.862, 8.144, 23.269], [9.168, 9.026, 19.364], [4.113, 6.741, 22.783], [6.174, 0.145, 20.504], [9.364, 9.576, 24.794], [7.613, 9.263, 22.977], [2.362, 1.519, 24.736], [9.31, 7.655, 21.117], [2.724, 10.095, 17.457], [4.115, 0.23, 24.361], [2.106, 9.275, 19.206], [9.504, 3.858, 18.849], [2.364, 6.77, 24.739], [0.613, 9.263, 22.974], [0.616, 6.742, 22.782], [2.142, 0.301, 20.515], [0.613, 4.013, 22.971], [5.863, 2.896, 23.264], [7.614, 0.229, 24.362], [2.361, 4.328, 24.79], [7.612, 6.743, 22.783], [4.068, 9.367, 19.887], [4.112, 1.492, 22.78], [7.614, 5.479, 24.362], [0.616, 1.491, 22.778], [9.364, 2.895, 23.263], [7.965, 4.817, 19.736], [5.865, 4.324, 24.793], [2.195, 8.162, 21.152], [4.113, 5.479, 24.365], [7.615, 1.491, 22.779], [4.129, 7.303, 20.608], [0.614, 5.479, 24.362], [9.364, 6.766, 24.737], [0.343, 1.24, 20.579], [4.114, 4.013, 22.976], [3.137, 7.382, 18.711], [9.364, 8.145, 23.268], [0.144, 0.048, 18.665], [4.117, 9.266, 22.972], [9.364, 1.515, 24.732], [0.453, 8.011, 19.136], [2.365, 8.146, 23.267], [4.334, 0.822, 20.69], [0.614, 0.23, 24.36], [10.221, 2.669, 16.785], [2.07, 4.066, 19.857], [0.692, 2.656, 19.206], [5.863, 9.573, 24.798], [7.744, 7.616, 19.021], [9.364, 4.326, 24.791], [0.244, 4.944, 20.142], [9.285, 0.892, 17.196], [10.077, 5.254, 17.596], [0.706, 6.773, 20.735], [5.865, 1.513, 24.731], [7.614, 4.013, 22.974], [5.861, 6.764, 24.739], [6.265, 8.248, 17.051], [3.786, 0.964, 17.033], [9.715, 7.189, 15.794], [9.078, 6.856, 13.439], [3.0, 8.756, 13.924], [6.574, 2.927, 15.273], [6.298, 3.13, 13.419], [5.631, 2.471, 9.798], [2.575, 1.936, 16.132], [7.609, 0.345, 10.774], [5.731, 3.987, 18.504], [2.591, 2.72, 21.158], [8.219, 2.157, 18.711], [0.375, 7.284, 10.161], [2.654, 3.414, 13.855], [5.076, 2.681, 16.197], [0.276, 1.998, 13.941], [3.195, 6.296, 14.189], [5.927, 7.958, 21.266], [2.995, 4.701, 18.18]]}, "structure_after_r2SCAN": {"cell_angstrom": [10.5, 10.5, 30.0], "elements": "Si Si O O O Si O Si Si O O Si O O Si O O O O O O Si O O Si Si Si Si O O O Si O O O O Si O Si O O O O O Si O O O Si O O Si O Si O O Si O O O Si O Si O O O O O Si O Si O Hf O Hf O O O O O O O O O Hf Hf Hf Hf O O O O O O O Hf Hf Hf O O O O O Hf Hf O O O O Hf O Hf O O O Hf O Hf Hf O Hf O O Hf O O O O Hf Hf Hf O Hf O O O O O Hf O Hf O O O Ba W O Ba O W O Ba O O Ba O O Ba O O O Ba O O", "tags": "11010011101110000100101101000010011000100000001101111100010111110011101111111111112121212122211211222122222122221212212212121221212111212111122211111111111111111111", "positions_angstrom": [[0.365, 6.456, 16.339], [5.73, 7.536, 9.541], [6.332, 1.3, 5.202], [2.093, 5.483, 9.954], [5.314, 8.679, 8.41], [4.929, 1.329, 6.056], [4.308, 3.886, 11.676], [8.202, 4.319, 10.622], [1.789, 9.073, 13.051], [9.841, 3.925, 6.929], [6.622, 4.636, 11.017], [8.778, 1.297, 11.553], [1.055, 7.663, 12.754], [1.359, 10.039, 5.449], [8.41, 9.022, 7.396], [3.289, 8.158, 5.629], [5.456, 6.79, 6.425], [8.227, 2.794, 11.264], [3.045, 9.826, 7.642], [9.927, 9.384, 6.967], [4.503, 6.61, 10.009], [8.284, 3.799, 7.391], [3.555, 1.483, 11.997], [10.216, 1.255, 10.813], [10.483, 0.13, 6.094], [10.2, 0.794, 14.027], [7.74, 1.018, 5.976], [6.879, 6.454, 7.12], [4.402, 2.863, 6.136], [0.426, 1.409, 6.964], [4.357, 0.034, 9.959], [3.821, 6.833, 6.408], [3.861, 0.31, 5.366], [5.572, 5.894, 13.179], [5.205, 0.727, 16.191], [8.003, 7.577, 6.791], [0.567, 2.962, 7.355], [3.082, 6.84, 7.886], [0.963, 2.142, 10.29], [7.867, 2.301, 6.963], [8.279, 9.181, 8.988], [9.19, 0.723, 5.223], [6.716, 6.516, 8.739], [3.444, 5.372, 5.782], [4.472, 10.071, 8.415], [1.948, 3.514, 6.781], [4.407, 2.183, 18.718], [2.394, 9.508, 11.487], [2.856, 9.693, 6.011], [1.92, 6.876, 16.747], [2.094, 1.064, 9.847], [3.358, 5.802, 9.134], [6.456, 8.375, 10.702], [2.997, 3.052, 12.303], [8.104, 3.951, 8.983], [0.556, 2.949, 8.973], [3.469, 4.04, 6.731], [0.719, 10.278, 13.318], [7.447, 10.14, 6.758], [8.973, 8.618, 11.516], [5.67, 4.574, 12.377], [1.65, 3.101, 11.383], [3.308, 6.686, 17.586], [5.996, 3.074, 21.065], [3.98, 4.497, 8.236], [5.157, 0.792, 7.589], [9.915, 0.423, 15.552], [9.243, 5.381, 11.068], [3.046, 0.343, 10.947], [7.414, 4.981, 6.695], [7.872, 9.209, 10.588], [8.833, 0.841, 13.082], [7.504, 7.063, 20.624], [7.772, 2.098, 15.785], [7.74, 2.027, 20.661], [7.472, 4.83, 15.564], [4.609, 6.821, 16.678], [5.636, 6.55, 19.833], [0.706, 5.347, 15.112], [9.329, 0.567, 20.774], [8.254, 10.459, 18.003], [9.552, 3.171, 21.137], [2.541, 10.079, 24.813], [2.754, 6.248, 20.836], [2.539, 3.395, 23.287], [1.118, 3.422, 15.238], [6.038, 8.644, 23.293], [9.351, 9.544, 19.41], [4.289, 7.24, 22.807], [6.363, 0.651, 20.399], [9.54, 10.075, 24.818], [7.788, 9.762, 23.0], [2.538, 2.018, 24.76], [9.493, 8.18, 21.146], [2.965, 10.658, 17.489], [4.291, 0.729, 24.385], [2.283, 9.784, 19.211], [9.665, 4.365, 18.933], [2.539, 7.269, 24.763], [0.789, 9.762, 22.997], [0.792, 7.241, 22.806], [2.356, 0.815, 20.503], [0.789, 4.512, 22.995], [6.039, 3.395, 23.288], [7.79, 0.728, 24.386], [2.537, 4.827, 24.814], [7.787, 7.242, 22.807], [4.267, 9.862, 19.854], [4.288, 1.991, 22.804], [7.79, 5.978, 24.386], [0.792, 1.99, 22.802], [9.539, 3.394, 23.287], [8.14, 5.344, 19.799], [6.04, 4.823, 24.816], [2.375, 8.688, 21.157], [4.289, 5.979, 24.388], [7.79, 1.99, 22.803], [4.293, 7.789, 20.657], [0.79, 5.978, 24.385], [9.54, 7.265, 24.76], [0.555, 1.768, 20.604], [4.29, 4.513, 22.999], [3.316, 7.884, 18.714], [9.539, 8.644, 23.291], [0.315, 0.563, 18.692], [4.292, 9.765, 22.996], [9.539, 2.014, 24.756], [0.636, 8.522, 19.154], [2.54, 8.645, 23.29], [4.534, 1.36, 20.7], [0.79, 0.729, 24.383], [10.38, 3.084, 16.744], [2.262, 4.579, 19.89], [0.884, 3.18, 19.219], [6.039, 10.073, 24.822], [7.941, 8.134, 19.074], [9.54, 4.825, 24.814], [0.444, 5.489, 20.124], [9.417, 1.369, 17.231], [10.155, 5.678, 17.562], [0.883, 7.296, 20.764], [6.04, 2.013, 24.755], [7.79, 4.513, 22.997], [6.036, 7.264, 24.762], [5.986, 9.067, 17.723], [3.944, 1.583, 17.037], [9.994, 7.609, 15.722], [9.062, 6.935, 13.604], [3.012, 8.992, 14.026], [6.695, 3.34, 15.17], [6.282, 3.315, 13.321], [5.749, 2.356, 9.966], [2.689, 2.548, 16.197], [7.636, 0.349, 10.809], [5.979, 4.557, 18.461], [2.74, 3.214, 21.179], [8.377, 2.694, 18.729], [0.444, 7.301, 10.355], [2.725, 3.615, 13.748], [5.234, 3.318, 16.195], [0.242, 2.316, 13.901], [3.337, 6.566, 14.285], [6.092, 8.472, 21.286], [3.282, 5.182, 18.275]]}, "run_times": ["melt and quench of 2 cells with the learned potential PET-MAD, 64 runs (164 atoms): 1,806 to 5,911 s each on 4 vCPUs (AMD EPYC, Intel Xeon).", "r²SCAN relaxation, 127 runs (164 atoms): 127 to 850 s each on 16 vCPUs (AMD EPYC, Intel Xeon).", "HSE06 single point, 4 runs (164 atoms): 457 to 719 s each on 16 vCPUs (AMD EPYC)."]}